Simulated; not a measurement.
{"formula": "Sr2IrC", "space_group": "Immm", "property": "relaxed structure and formation energy", "method": {"name": "r²SCAN+rVV10", "program": "dft", "known_error": "On layered crystals in our tests, it missed measured formation enthalpies by 0.08 eV per atom and volumes by 1.9% on average. Its competing phases and elements may have used any of our builds. Put on one zero, their energies agreed within 0.13 meV per atom in nine of ten, but about one magnetic run in fifty ended in another state."}, "notes": ["A learned potential took the relaxation's first steps, and DFT finished it. No distortion of lower symmetry was looked for, except any that an order of spins or orbitals brings, so the crystal may be unstable against one.", "The values with spin–orbit coupling rest on a further run, with no atom moved. All the others leave it out.", "The hull is built from a list of measured and predicted phases of these elements, in the same method. Most of those were relaxed by a learned potential and then loosely by DFT, which in a few left the potential's cell as it was.", "In our tests the cohesive energies of 22 transition metals missed by 0.4 eV per atom on average, and a compound carries its elements' errors in proportion.", "The states at the Fermi level are averaged over about 0.1 eV."], "values": {"formation_energy_eV_per_atom": -0.223, "energy_above_hull_meV_per_atom": 16, "cohesive_energy_eV_per_atom": 5.02, "band_gap_eV": 0.0, "states_at_fermi_level_per_eV_per_atom": 0.52, "unenhanced_sommerfeld_coefficient_mJ_per_K2_per_mol_of_atoms": 1.22, "density_g_per_cm3": 5.38, "volume_Å3_per_atom": 29.26, "magnetic_order": "none", "formation_energy_with_spin_orbit_eV_per_atom": -0.217, "band_gap_with_spin_orbit_eV": 0.0, "states_at_fermi_level_with_spin_orbit_per_eV_per_atom": 0.54, "dimensions_of_bonding": 2, "is_polar": false, "nearest_neighbours_Å": {"Ir–C": 1.92, "Sr–C": 2.69}, "neighbours": {"Sr": "2 C at 2.69 Å (97° apart) and 4 Ir at 3.31 Å", "Ir": "2 C at 1.92 Å (180° apart) and 8 Sr at 3.31 Å", "C": "2 Ir at 1.92 Å (180° apart) and 4 Sr at 2.69 Å [CIr₂Sr₄ octahedron, angles 83 to 97°]"}, "shortest_distances_of_other_pairs_Å": {"Sr–Sr": 3.57, "Ir–Ir": 3.85}, "lowest_mixture_of_other_formulas": [{"formula": "Sr3IrC4", "space_group": "C2/m", "share_of_atoms": 0.5, "formation_energy_eV_per_atom": -0.24, "structure_is_from": "Alexandria"}, {"formula": "SrIr", "space_group": "P6_3/mmc", "share_of_atoms": 0.325, "formation_energy_eV_per_atom": -0.297, "structure_is_by_analogy": true}, {"formula": "Sr6Ir", "space_group": "Pnma", "share_of_atoms": 0.175, "formation_energy_eV_per_atom": -0.128, "structure_is_from": "Alexandria"}], "energy_above_that_mixture_meV_per_atom": 16}, "structure": {"cell": {"a": 3.849, "b": 4.021, "c": 15.122}, "sites": [["Sr", "4i", 0, 0, 0.382], ["Ir", "2a", 0, 0, 0], ["C", "2b", 0, 0.5, 0.5]], "relaxed_in": "r²SCAN+rVV10", "before_relaxation": {"source": "a calculated one from the Open Quantum Materials Database", "space_group": "Immm", "cell": {"a": 3.881, "b": 4.048, "c": 15.159}, "sites": [["Sr", "4i", 0, 0, 0.3818], ["Ir", "2a", 0, 0, 0], ["C", "2b", 0, 0.5, 0.5]]}}, "notes_on_the_results": {"notes": ["The strongest bonds, judged by their lengths, form layers, and the shortest contact between those is Sr–Sr at 4.87 Å.", "The formation energy is relative to fcc Sr (ferromagnetic in r²SCAN+rVV10, unlike the real metal; the moments lower that metal by about 8 meV per Sr atom), fcc Ir and graphite.", "Another structure of this formula, one from OQMD in space group I-42d, lies 1 meV per atom above the crystal, which counts as a tie, and its volume is about 5% smaller.", "No moments survive from a start with parallel spins."]}, "run_times": {"relaxation_and_ground_state": ["The learned potential PET-MAD, first guess at the structure, which DFT may not use (4 atoms): 13 s on 4 vCPUs (AMD EPYC).", "r²SCAN+rVV10 single point, 3 runs (4 atoms): from 8 s (72 k-points, spin-polarised) to 12 s (320 k-points, spin-polarised, light settings) on 4 vCPUs (AMD EPYC), summing to 28 s.", "r²SCAN+rVV10 relaxation (4 atoms, 336 k-points, 6 steps): 16 s on 4 vCPUs (AMD EPYC).", "r²SCAN+rVV10 relaxation (4 atoms, 1,944 k-points, 5 steps): 15 s on 16 vCPUs (AMD EPYC).", "r²SCAN+rVV10 single point with band energies (4 atoms, 384 k-points, bands at 296 k-points): 7 s on 16 vCPUs (AMD EPYC).", "r²SCAN+rVV10 single point with density of states (4 atoms, 1,125 k-points): 9 s on 16 vCPUs (AMD EPYC).", "r²SCAN+rVV10+SOC single point with density of states (4 atoms, 1,125 k-points): 20 s on 16 vCPUs (AMD EPYC).", "Together these used 17 vCPU-minutes."]}}